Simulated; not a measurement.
{"formula": "RbRuO4", "space_group": "I4_1/a", "property": "magnetic ground state among collinear orders", "method": {"name": "r²SCAN", "program": "dft", "known_error": "On insulators without a U in our tests, it told rightly whether a magnet has a net moment or is an antiferromagnet in 124 of 135, missed measured ordered moments by 0.4 μB on average, and gave an order to 9 of 22 that really have none. Its competing phases and elements may have used any of our builds. Put on one zero, their energies agreed within 0.13 meV per atom in nine of ten, but about one magnetic run in fifty ended in another state."}, "notes": ["The moments are spins alone, and a site's is that within a sphere whose radius is about 0.4 of its atom's shortest bond. That holds only a third to three quarters of a 4d or 5d ion's spin."], "caution": "Some of these results are doubtful; see the notes after them.", "structure": {"origin_choice": 2, "cell": {"a": 5.843, "c": 13.138}, "sites": [["Rb", "4a", 0, 0.25, 0.125], ["Ru", "4b", 0, 0.25, 0.625], ["O", "16f", 0.1109, 0.0286, 0.6964]], "relaxed_in": "r²SCAN", "starting_structure": "a calculated one from the Alexandria database"}, "values": {"magnetic_order": "antiferromagnetic", "kind_of_order_is_decided_in_this_method": true, "net_moment_μB_per_formula_unit": 0.0, "site_moments_μB": {"Ru": [0.37, -0.37], "O": [0.09, -0.09]}, "list_of_orders": [{"order": "the ground state's order (spins opposed in all of the Ru–Ru pairs at 4.40 Å and none at 5.83 Å)", "energy_meV_per_magnetic_atom": -5.1}, {"order": "spins opposed in 3/4 of the Ru–Ru pairs at 4.40 Å and half at 5.83 Å", "energy_meV_per_magnetic_atom": -3.7}, {"order": "spins opposed in half of the Ru–Ru pairs at 4.40 Å and none at 5.83 Å", "energy_meV_per_magnetic_atom": -2.5}, {"order": "spins opposed in half of the Ru–Ru pairs at 4.40 Å and all at 5.83 Å", "energy_meV_per_magnetic_atom": -2.5}, {"order": "parallel spins", "energy_meV_per_magnetic_atom": 0}]}, "ground_state": {"method": "r²SCAN", "program": "dft", "energy_above_hull_meV_per_atom": 0}, "notes_on_the_results": {"notes": ["By their coarse meshes of k-points, the list's energies can be several meV off.", "Spins are opposed in all of the Ru–Ru pairs at 4.40 Å and in none at 5.84 Å. The spins form alternating (001) layers, 3.3 Å apart.", "This is the lowest state found from 11 collinear starts. The list's distances and energies, per Ru, are from rougher runs with fewer k-points, on the structure relaxed from parallel spins. With the two compared states relaxed and with the full k-points, this state lies 5.5 meV per Ru below parallel spins. The list leaves out further states, from −1.3 up.", "The starting structure's symmetry leaves electrons in a partly filled degenerate level, so strains that split it were tried too, and led to this state. Parallel spins weren't found with the same distortion, so the small difference between the two may hold more than a coupling of the spins.", "Without a U, the gap in r²SCAN of a compound with moments on an open d shell can be several times too narrow.", "The ground state leaves out spin–orbit coupling, which is strong on Ru, and can change or remove the moments, and with them the order and any gap."]}}